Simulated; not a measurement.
{"formula": "V12PtSn3", "space_group": "Pmmm", "property": "orbital make-up of the electronic states", "method": {"name": "r²SCAN, with Löwdin's projections of the states", "program": "our DFT code", "known_error": "In our tests on 61 crystals, our DFT code and VASP agreed within 0.05 eV on a centre and 1 point on a share nine times in ten, but another choice of orbitals often changes a share by 10 to 60% of itself, and typically moves a centre by 0.1 eV, or by 0.3 for an early metal's d and 0.7 for a metal's p."}, "notes": ["Our DFT code projects the states on free atoms' orbitals, made orthogonal by Löwdin's method, and our own script averages over energy, so counts and shares are approximate.", "A shell's centre is the mean energy of the middle 80% of its filled states, over all its element's atoms, and its marks are the means around their 10% and 90% points. Its count includes its share of the bonds, so a formally empty shell has one too.", "Energies are from the Fermi level, and states are counted down to −12 eV, or −17 for V 3d, Sn 5s and Sn 5p. A shell may have gaps between its marks, so its centre is a mean and needn't be a level. Weight in a distant band can pull a mark far out, and the centre too.", "Densities of states are of both spins, and are converged to about 5%, except beside narrow peaks and in dips. Those at the Fermi level are averaged over about 0.1 eV, so beside a steep edge they take in its tail.", "The rest of the states lies in shells that aren't named, such as most elements' outer s, or in no orbital, as between the atoms. Most metals' empty p shells aren't projected on, so their neighbours' counts and shares take in part of that weight.", "These states are calculated without spin–orbit coupling, which would split Pt 5d and Sn 5p.", "The remaining notes are on the crystal's structure and ground state.", "r²SCAN can give a metal moments that are too large, or that the real one lacks, and can choose the wrong order."], "caution": "The crystal's structure or ground state is in some doubt; see the notes after the results.", "structure": {"cell": {"a": 4.956, "b": 4.926, "c": 9.867}, "sites": [["V", "2m", 0, 0.2577, 0], ["V", "2n", 0, 0.2496, 0.5], ["V", "2s", 0.5, 0, 0.1176], ["V", "2s", 0.5, 0, 0.3688], ["V", "4x", 0.2536, 0.5, 0.242], ["Pt", "1f", 0.5, 0.5, 0], ["Sn", "1h", 0.5, 0.5, 0.5], ["Sn", "2q", 0, 0, 0.2495]], "relaxed_in": "r²SCAN", "starting_structure": "a calculated one from the Alexandria database"}, "values": {"filled_shells": {"V 3d": {"electrons_per_atom": 4.0, "centre_eV": -1.53, "lower_mark_eV": -3.8, "upper_mark_eV": -0.3}, "Pt 5d": {"electrons_per_atom": 8.8, "centre_eV": -4.48, "lower_mark_eV": -5.0, "upper_mark_eV": -2.6}, "Sn 5s": {"electrons_per_atom": 1.3, "centre_eV": -8.65, "lower_mark_eV": -9.5, "upper_mark_eV": -5.6}, "Sn 5p": {"electrons_per_atom": 3.3, "centre_eV": -3.5, "lower_mark_eV": -5.2, "upper_mark_eV": -1.5}}, "states_at_the_fermi_level_per_eV_per_atom": 0.98, "mean_states_per_eV_per_atom_in_ranges_from_the_fermi_level": {"−1.5 to 0 eV": 1.2, "−0.3 to 0 eV": 1.0, "0 to 0.3 eV": 0.77, "0 to 1.5 eV": 0.87}, "shares_at_the_fermi_level_percent": {"V 3d": 86, "Sn 5p": 3, "Pt 5d": 2, "the rest": 8}, "states_at_the_fermi_level_per_eV_per_atom_of_its_element": {"V 3d": 1.13, "Pt 5d": 0.36, "Sn 5s": 0.013, "Sn 5p": 0.16}}, "ground_state": {"method": "r²SCAN", "program": "our DFT code", "energy_above_hull_meV_per_atom": 38, "magnetic_order": "antiferromagnetic"}, "notes_on_the_results": {"notes": ["Within 1.5 eV of the Fermi level the density of states, per eV and atom and averaged over about 0.1 eV, is highest (1.67) at the lower end of that range. Within 1.5 eV of the Fermi level it is lowest (0.56) at +0.30 eV.", "The remaining notes are on the crystal's structure and ground state.", "In its magnetic order, a distortion shifts atoms by up to 0.01 Å, which is averaged out in the structure that is given."]}, "run_times": {"this_property": ["Our DFT code, r²SCAN single point with density of states (32 atoms, 112 k-points, 637-point k-mesh for the density of states, spin-polarised): 19 min on 16 vCPUs (AMD EPYC)."]}}